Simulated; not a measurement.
{"formula": "PdInBi", "space_group": "F-43m", "property": "plasma frequency and Fermi velocity", "method": {"name": "r²SCAN", "program": "The DFT code and BoltzTraP2 26.3.1", "known_error": "In our tests on 28 metals, its plasma frequencies missed the measured ones by 13% in the median and were mostly too high, most of all in the magnets Fe and FeSn, at 1.7 and 2.6 times the measured."}, "notes": ["BoltzTraP2 interpolated the bands from 104 irreducible k-points. The sums over the Fermi surface are at 300 K, without spin–orbit coupling. The plasma frequency is Drude's, unscreened. All electrons are taken to have one mean free path λ, which isn't calculated. Correlations that make electrons heavier are left out."], "values": {"plasma_frequency_eV": 6.07, "rms_fermi_velocity_1e5_m_per_s": 9.84, "resistivity_times_mean_free_path_1e-16_ohm_m2": 13.4}, "structure": {"cell": {"a": 6.614}, "sites": [["Pd", "4a", 0, 0, 0], ["In", "4c", 0.25, 0.25, 0.25], ["Bi", "4d", 0.75, 0.75, 0.75]], "relaxed_in": "r²SCAN", "starting_structure": "a calculated one from the Alexandria database"}, "ground_state": {"method": "r²SCAN", "program": "dft", "energy_above_hull_meV_per_atom": 67, "magnetic_order": "none"}, "notes_on_the_results": {"notes": ["On their own k-mesh, these sums have 0.35 states per eV and atom at the Fermi level."]}, "run_times": {"this_property": ["r²SCAN single point with band energies, 3 runs (3 atoms, 9×9×9 k-mesh): from 7 s (bands at 45 k-points) to 31 s (bands at 320 k-points) on 4 vCPUs (AMD EPYC), summing to 47 s.", "BoltzTraP2, band interpolation and Boltzmann transport, 2 runs (3 atoms, 3 bands): 9 s (45 irreducible k-points) and 10 s (104 irreducible k-points) on 4 vCPUs (AMD EPYC).", "Together these used 4.4 vCPU-minutes."]}}